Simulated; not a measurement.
{"formula": "Ni2B", "space_group": "I4/mcm", "property": "barrier to an atom's migration", "of": {"atom": "Ni", "mechanism": "vacancy", "path": "the easiest"}, "method": {"name": "r²SCAN in a supercell, on paths from nudged elastic bands in the learned potential PET-MAD", "program": "The DFT code, with UPET 0.3.1 and ASE 3.30 for the paths", "known_error": "For vacancies in eight pure metals in our tests, plain r²SCAN missed measured barriers by 0.12 eV on average."}, "notes": ["The barrier is the least energy, above the lowest form of one isolated vacancy, at which the hops that were found join into an endless path. The energy to make the vacancy, its binding to other defects, and zero-point motion are left out.", "The supercell has 48 atoms and repeats every 8.1 Å, with the crystal's lattice held. The vacancy is neutral, since the crystal is a metal.", "The potential's own figures, the neighbours at the saddle and the size corrections come from structures that the learned potential PET-MAD relaxed and DFT didn't. The potential was trained on r²SCAN.", "Each energy has its own size correction, for the strain between the defect and its periodic copies, which the potential finds in a cell of 288 atoms.", "The search follows a limited number of forms and hops, and can miss a lower path.", "Fixed settings of the search for hops, unless a run says otherwise: BFGS relaxes the defect's forms to 0.015 eV/Å or for 150 steps, whichever comes first. Each hop is first relaxed halfway along, in up to 5 of the roomiest ways past the atoms in between. Only hops that may bear on a barrier, and a few more, get a band, by one of those ways. Another way gets one only if its middle lies below that band's top, so a lower way can be missed. A band starts with 5 to 9 images between its ends, and has springs of 1 eV/Å² and the improved tangent. FIRE moves it to 0.3 eV/Å or for 25 steps, and then, with its top image climbing and looser limits for the others, to 0.04 eV/Å or for 80 steps. A band that passes a resting place is split there. A top image that hasn't settled is then moved on its own, by BFGS. A hop is given up if its ends relax to other places, if over 0.12 eV/Å is left on its top image, or if an atom jumps over 2.2 Å between images. In a larger cell BFGS relaxes each form and saddle to 0.01 eV/Å or for 110 steps, with a saddle kept from moving along its band. Any band still running 120 minutes into the search is stopped, and so is any relaxation at 180 minutes.", "Fixed settings of DFT's correction of a hop: it takes up to 10 quasi-Newton steps, which start from the potential's force constants and move no atom over 0.2 Å. They end once the next is predicted to change the energy by under 0.02 eV, or 0.06 after the last that is allowed, and that change is added. A saddle whose first forces reach 0.15 eV/Å (rms) is also tested by a step off it, if any step is left."], "caution": "The crystal's structure or ground state is in some doubt; see the notes after the results.", "values": {"barrier_eV": 1.26, "path_crosses_the_crystal": "in the (110) plane", "hops_calculated_in_DFT": [{"between": "two Ni sites", "length_Å": 2.39, "saddle_above_the_lowest_form_eV": 1.26}], "neighbours_of_the_moving_atom": {"at_the_limiting_saddle": "2 B at 1.95 Å and 4 Ni at 2.39 Å", "nearest_other_atom_there": "B at 2.63 Å", "nearest_B_there_had_they_not_moved": "1.74 Å", "nearest_B_when_it_is_on_its_lattice_site": "4 at 2.11 Å"}, "size_correction_in_the_barrier_eV": -0.1, "by_the_learned_potential_alone": {"barrier_eV": 1.23, "energies_along_the_limiting_hop_without_size_correction_eV": [0.0, 0.31, 0.98, 1.34, 0.89, 0.26, 0.0], "limiting_hop_bows_by_Å": 0.0}}, "structure": {"cell": {"a": 4.927, "c": 4.215}, "sites": [["Ni", "8h", 0.169, 0.669, 0], ["B", "4a", 0, 0, 0.25]], "relaxed_in": "r²SCAN", "starting_structure": "a measured one from the Crystallography Open Database"}, "ground_state": {"method": "r²SCAN", "program": "dft", "energy_above_hull_meV_per_atom": 0, "magnetic_order": "none"}, "notes_on_the_results": {"notes": ["For the vacancy and the saddle, DFT's energy is that of a structure which the potential relaxed and DFT didn't, since DFT's forces on it were already small. The path that was followed crosses the crystal along c. With other hops, which only the potential followed here and puts no higher than the limiting one, a path crosses the crystal in the (110) plane.", "On the potential's vacancy and saddle, r²SCAN found forces of 0.06 eV/Å (rms), for which the change from relaxing, under 0.02 eV, was only estimated.", "Of 5 candidate hops, the potential has a finished band for 3. With no correction for the cell's size, it has the limiting hop's top at 1.34 eV. The lowest hops that this calculation left to the potential are one of 2.35 Å along ⟨110⟩, with its top at 1.06 eV; one of 2.59 Å in the ab plane, at 1.49 eV. Those with no finished band include one of 2.69 Å in the bc plane, whose roughly relaxed middle lies at 2.64 eV.", "Joining hops into one network in all three directions takes 1.45 eV, by a calculation that rests partly on structures which only the potential relaxed.", "In the supercell the potential has 1.34 eV for the saddle that limits its own easiest path, and on the same structures, with no atom moved, a second potential, PET-OMat, has 1.30 eV.", "The remaining notes are on the crystal's structure and ground state.", "Learned potentials relaxed some other structures of this formula and put them higher, and DFT didn't calculate them, so one may still be lower."]}, "run_times": {"this_property": ["The learned potential PET-MAD, relaxations and nudged elastic bands for a vacancy's hops, then single points of the smaller cell in PET-OMat (47 atoms, at least 3 paths, minima and saddles relaxed again with 287 atoms): 2.3 min on 16 vCPUs (AMD EPYC).", "The learned potential PET-MAD, finite-difference Hessian to precondition DFT's steps, 2 runs (47 atoms): 30 to 31 s each on 4 vCPUs (Intel Xeon).", "r²SCAN single point, 2 runs (47 atoms, 5×5×5 k-mesh): 42 to 51 s each on 16 vCPUs (AMD EPYC).", "Together these used 66 vCPU-minutes."]}}